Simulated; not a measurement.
{"formula": "Rb2AgAs3Se6", "space_group": "P2_1/c", "property": "relaxed structure and formation energy", "method": {"name": "r²SCAN+rVV10", "program": "dft"}, "notes": ["A learned potential took the relaxation's first steps, and DFT finished it. No distortion of lower symmetry was looked for, except any that an order of spins or orbitals brings, so the crystal may be unstable against one.", "The hull is built from a list of measured and predicted phases of these elements, in the same method. Most of those were relaxed by a learned potential and then loosely by DFT, which in a few left the potential's cell as it was.", "In our tests the cohesive energies of 22 transition metals missed by 0.4 eV per atom on average, and a compound carries its elements' errors in proportion.", "A label such as Rb1 counts that element's sites, in the structure's order.", "The formation energy is relative to bcc Rb, fcc Ag, grey As and trigonal Se.", "Our list of phases has no other structure of this formula, so none was compared.", "r²SCAN+rVV10 puts Cu's and Ag's filled d levels too high, so such a compound's gap is typically 0.6 to 1.1 eV too narrow, and can close."], "values": {"formation_energy_eV_per_atom": -0.543, "energy_above_hull_meV_per_atom": 0, "cohesive_energy_eV_per_atom": 3.06, "band_gap_eV": 1.58, "gap_is_direct": false, "least_direct_gap_eV": 1.63, "density_g_per_cm3": 4.64, "volume_Å3_per_atom": 29.13, "magnetic_order": "none", "dimensions_of_bonding": 3, "is_polar": false, "nearest_neighbours_Å": {"As–Se": 2.33, "Ag–Se": 2.63, "Rb–Se": 3.42}, "neighbours": {"Rb1": "8 Se (7 at 3.45 to 3.54 and 1 at 4.15 Å) and 2 Ag at 3.81 and 4.02 Å [1 more Se at 4.49 Å]", "Rb2": "8 Se at 3.42 to 3.70 Å and 1 As at 3.63 Å [1 more As at 4.22 Å]", "Ag": "4 Se at 2.63 to 2.77 Å, 1 Ag at 3.24 Å and 2 As at 3.33 and 3.39 Å [1 more As at 4.03 Å]", "As1": "3 Se (1 at 2.38 and 2 at 2.43 Å), 2 Ag at 3.33 and 3.39 Å and 1 Rb at 3.63 Å", "As2 and As3": "3 Se at 2.33 to 2.49 Å [AsSe₃ trigonal pyramid]", "Se1": "1 As at 2.38 Å, 2 Ag at 2.73 and 2.77 Å and 3 Rb (1 at 3.42, 1 at 3.51 and 1 at 3.70 Å)", "Se2": "1 As at 2.34 Å, 1 Ag at 2.66 Å (As–Se–Ag 124°) and 3 Rb (1 at 3.48, 1 at 3.51 and 1 at 3.66 Å)", "Se3": "2 As at 2.45 and 2.46 Å (97° apart) and 3 Rb (1 at 3.45, 1 at 3.47 and 1 at 3.62 Å)", "Se4": "1 As at 2.33 Å, 1 Ag at 2.63 Å (As–Se–Ag 109°) and 3 Rb (1 at 3.44, 1 at 3.54 and 1 at 4.15 Å)", "Se5 and Se6": "2 As at 2.43 to 2.49 Å (96 to 101° apart) and 2 Rb at 3.46 to 3.63 Å"}, "lowest_mixture_of_other_formulas": [{"formula": "RbAsSe2", "space_group": "C2/c", "share_of_atoms": 0.5, "formation_energy_eV_per_atom": -0.716, "structure_is_from": "the Materials Project"}, {"formula": "RbAg2As3Se6", "space_group": "P2_1/c", "share_of_atoms": 0.5, "formation_energy_eV_per_atom": -0.344, "structure_is_from": "the Materials Project"}], "energy_above_that_mixture_meV_per_atom": -13}, "measured": ["Measured at an unlisted temperature: a = 12.717 Å, b = 7.733 Å, c = 18.209 Å and β = 128.27° (Wachhold and Kanatzidis, Inorganic Chemistry, 1999; COD 4331389). The relaxed volume is 0.5% smaller. In the measured cell, the relaxed fractional coordinates put every atom within 0.06 Å of its measured place.", "Measured: volume 29.29 Å³/atom (diffraction)."], "structure": {"cell": {"a": 12.712, "b": 7.702, "c": 18.233, "beta": 128.44}, "sites": [["Rb", "4e", 0.0799, 0.1105, 0.2328], ["Rb", "4e", 0.2763, 0.6299, 0.6104], ["Ag", "4e", 0.0285, 0.0057, 0.425], ["As", "4e", 0.2811, 0.0905, 0.6541], ["As", "4e", 0.3399, 0.5442, 0.3684], ["As", "4e", 0.3898, 0.1613, 0.5065], ["Se", "4e", 0.0858, 0.2358, 0.0505], ["Se", "4e", 0.1578, 0.6783, 0.231], ["Se", "4e", 0.2241, 0.1051, 0.9182], ["Se", "4e", 0.2531, 0.5832, 0.9567], ["Se", "4e", 0.3855, 0.2113, 0.8086], ["Se", "4e", 0.4567, 0.2354, 0.6606]], "relaxed_in": "r²SCAN+rVV10", "before_relaxation": {"source": "a measured one from the Crystallography Open Database", "space_group": "P2_1/c", "cell": {"a": 12.717, "b": 7.733, "c": 18.209, "beta": 128.27}, "sites": [["Rb", "4e", 0.0811, 0.1044, 0.2325], ["Rb", "4e", 0.2758, 0.6294, 0.6107], ["Ag", "4e", 0.0308, 0.005, 0.4251], ["As", "4e", 0.2842, 0.0894, 0.6556], ["As", "4e", 0.3401, 0.5415, 0.3685], ["As", "4e", 0.3916, 0.162, 0.5077], ["Se", "4e", 0.0895, 0.24, 0.0526], ["Se", "4e", 0.1576, 0.6732, 0.2322], ["Se", "4e", 0.226, 0.1088, 0.9186], ["Se", "4e", 0.2564, 0.5814, 0.9588], ["Se", "4e", 0.3856, 0.2107, 0.8088], ["Se", "4e", 0.4566, 0.2375, 0.6606]]}}, "notes_on_the_results": {"notes": ["Through its 4 Se, Ag shares an edge with 1 Ag, and corners with 4 As. Through its 3 Se, As1 shares corners with 2 Ag and 2 As (As–Se–As 96 to 101°). Through their 3 Se, As2 and As3 each share corners with 1 Ag and 2 As (As–Se–As 96 to 101°). That count leaves out Rb.", "The relaxed crystal is itself among the listed phases, one from the Materials Project, and the Materials Project or the COD lists a sample in its space group.", "No moments survive from a start with parallel spins.", "The band gap is indirect, from the zone-boundary point k = (0.5, 0, 0) to the zone-boundary point k = (0, 0, 0.5). At their nearest, the two edges' k-points lie 0.25 Å⁻¹ apart. The least direct gap lies at a point near k = (0.3, 0, 0.17). Here k is in the reciprocal axes of the conventional cell."], "on_the_method": {"known_error": "On compounds with a large volume per atom in our tests, it missed measured formation enthalpies by 0.06 eV per atom and volumes by 1.7% on average. Its competing phases and elements may have used any of our builds. Put on one zero, their energies agreed within 0.13 meV per atom in nine of ten, but about one magnetic run in fifty ended in another state."}}, "run_times": {"relaxation_and_ground_state": ["The learned potential PET-MAD, first guess at the structure, which DFT may not use (48 atoms): 11 s on 4 vCPUs (AMD EPYC).", "r²SCAN+rVV10 single point, 2 runs (48 atoms): 32 s (32 k-points) and 38 s (12 k-points, spin-polarised) on 16 vCPUs (Intel Xeon).", "r²SCAN+rVV10 relaxation (48 atoms, 12 k-points, 9 steps): 44 s on 16 vCPUs (Intel Xeon).", "r²SCAN+rVV10 single point with band energies, 3 runs (48 atoms, 12 k-points): from 52 s (bands at 20 k-points) to 94 s (bands at 43 k-points) on 16 vCPUs (Intel Xeon), summing to 3.8 min.", "Together these used 92 vCPU-minutes."]}}